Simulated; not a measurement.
{"formula": "Na4AgPd3O8", "space_group": "C2/m", "property": "orbital make-up of the electronic states", "method": {"name": "r²SCAN, with Löwdin's projections of the states", "program": "our DFT code", "known_error": "In our tests on 61 crystals, our DFT code and VASP agreed within 0.05 eV on a centre and 1 point on a share nine times in ten, but another choice of orbitals often changes a share by 10 to 60% of itself, and typically moves a centre by 0.1 eV, or by 0.3 for an early metal's d and 0.7 for a metal's p."}, "notes": ["Our DFT code projects the states on free atoms' orbitals, made orthogonal by Löwdin's method, and our own script averages over energy, so counts and shares are approximate.", "A shell's centre is the mean energy of the middle 80% of its filled states, over all its element's atoms, and its marks are the means around their 10% and 90% points. Its count includes its share of the bonds, so a formally empty shell has one too.", "What a shell has below the lowest energy that is counted, as in the 2s bands of N, O and F, is left out, so its count can be short.", "Energies are from the valence-band top, and states are counted down to −12 eV. A shell may have gaps between its marks, so its centre is a mean and needn't be a level. Weight in a distant band can pull a mark far out, and the centre too.", "The shares of the highest filled and the lowest empty state are means over any states that are degenerate with them. Those within 0.3 eV can differ, since a flatter band nearby can outweigh that state.", "The rest of the states lies in shells that aren't named, such as most elements' outer s, or in no orbital, as between the atoms. Most metals' empty p shells aren't projected on, so their neighbours' counts and shares take in part of that weight.", "The remaining notes are on the crystal's structure and ground state.", "r²SCAN can choose the wrong magnetic order, or give one to a crystal that really has none."], "caution": "The crystal's structure or ground state is in some doubt; see the notes after the results.", "values": {"filled_shells": {"Ag 4d": {"electrons_per_atom": 9.4, "centre_eV": -3.86, "lower_mark_eV": -5.9, "upper_mark_eV": -1.8}, "Pd 4d": {"electrons_per_atom": 8.1, "centre_eV": -3.43, "lower_mark_eV": -6.2, "upper_mark_eV": -0.8}, "O 2p": {"electrons_per_atom": 5.0, "centre_eV": -3.4, "lower_mark_eV": -6.1, "upper_mark_eV": -0.9}}, "shares_within_0.3_eV_of_the_valence_band_top_percent": {"O 2p": 57, "Ag 4d": 27, "Pd 4d": 12, "the rest": 4}, "shares_within_0.3_eV_of_the_conduction_band_bottom_percent": {"O 2p": 50, "Ag 4d": 34, "Pd 4d": 10, "the rest": 6}, "shares_of_the_highest_filled_state_percent": {"O 2p": 58, "Ag 4d": 26, "Pd 4d": 13, "the rest": 3}, "shares_of_the_lowest_empty_state_percent": {"O 2p": 50, "Ag 4d": 37, "Pd 4d": 7, "the rest": 6}}, "structure": {"cell": {"a": 11.608, "b": 6.087, "c": 6.059, "beta": 116.93}, "sites": [["Na", "2a", 0, 0, 0], ["Na", "2b", 0, 0.5, 0], ["Na", "4f", 0.25, 0.25, 0.5], ["Ag", "2c", 0, 0, 0.5], ["Pd", "2d", 0, 0.5, 0.5], ["Pd", "4e", 0.25, 0.25, 0], ["O", "4i", 0.2162, 0, 0.1839], ["O", "4i", 0.272, 0, 0.8017], ["O", "8j", 0.0576, 0.263, 0.7634]], "relaxed_in": "r²SCAN", "starting_structure": "a calculated one from the Alexandria database"}, "ground_state": {"method": "r²SCAN", "program": "our DFT code", "energy_above_hull_meV_per_atom": 39, "magnetic_order": "antiferromagnetic"}, "notes_on_the_results": {"notes": ["The remaining notes are on the crystal's structure and ground state.", "Without a U, the gap in r²SCAN of a compound with moments on an open d shell can be several times too narrow."]}, "run_times": {"this_property": ["Our DFT code, r²SCAN single point with density of states (32 atoms, 100 k-points, 504-point k-mesh for the density of states, spin-polarised): 5.7 min on 16 vCPUs (Intel Xeon)."]}}